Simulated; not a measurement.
{"material": "amorphous Si₁₅Sb₉Te₇₆", "family": "selector and phase-change alloys", "design": {"base": "Te", "second": "Si", "second_percent": 15, "third": "Sb", "third_percent": 9, "fourth": null, "fourth_percent": 0}, "nominal_atomic_percent": {"Sb": 9.0, "Si": 15.0, "Te": 76.0}, "method": "One cell of this glass, which learned potentials quenched from the melt and DFT then relaxed. One cell's values scatter about the glass's. The melts were cooled under a load, which was chosen to bring six trial glasses near their measured densities. So fast a quench leaves more disorder than a real glass has, and the composition may really crystallise or unmix. VASP then calculated the cells in r²SCAN+rVV10 at one k-point, without spin. A learned potential proposes how the ions follow a strain or a field, and directions in which it slides are pinned. That can leave one cell's modulus a fifth too high. The moduli are Voigt's averages, an upper bound. Neighbours are counted within 0.4 Å of the sum of their covalent radii but not across four-membered rings, and their means are over the atoms. The mean bond length averages each kind of bond's median. The formation energy is from the elements' crystals and molecules, with no correction. The electrons' responses are plain r²SCAN's. The spectrum is of independent electrons on a finer mesh, with the empty bands raised by HSE06's shift. Tauc's line is fitted where α is 100,000 to 400,000 per cm. The index is at 1550 nm, from that spectrum alone. The index leaves out the defects' absorption, below the Tauc gap or under 0.25 eV in r²SCAN. A nearly gapless cell's index can be a fifth from the others'.", "check_against_measurements": {"summary": "Against measurements on chalcogenide films and glasses, this method's mean error, and its root-mean-square error in a change, were: density 3% low and 4% (32 cases, and 1 with no value); Young's modulus 14% low and 20% (32 cases); index 7% high and 11% (18 cases); dielectric constant κ 4% high and 24% (8 cases, and 2 with no value); Tauc gap 22% low and 29% (27 cases). Over amorphous materials of all sorts, they were 1% high and 2% for 50 bond lengths, and 1% high and 13% for 53 coordination numbers. Between like materials the Tauc gap did no better than predicting no change. There were too few cases to judge dielectric constant κ. No formation energy or thermal conductivity was compared.", "properties": {"density": {"bar": "met", "least_change_taken_as_resolved": "10%"}, "Young's modulus": {"bar": "missed, with an error in a change of 20%, against a bar of 13% and 44% for predicting no change", "least_change_taken_as_resolved": "22%"}, "refractive index": {"bar": "missed, with an error in a change of 11%, against a bar of 3.5% and 22% for predicting no change", "least_change_taken_as_resolved": "13%"}, "mean bond length": {"bar": "missed, with an error in a change of 2.7% among films, against a bar of 2% and 22% for predicting no change", "least_change_taken_as_resolved": "4%"}, "mean coordination number": {"bar": "missed, with an error in a change of 13% (15% among films), against a bar of 10% and 69% for predicting no change", "least_change_taken_as_resolved": "17%"}}, "failed": {"Tauc gap, between like materials": "an error in a change of 29%, against a bar of 9% and 24% for predicting no change"}}, "atoms_in_the_cell": {"Sb": 10, "Si": 15, "Te": 77}, "density_g_per_cm3": 5.151, "youngs_modulus_gpa": 18.595, "mean_coordination": 2.49, "mean_bond_length_angstrom": 2.707, "formation_energy_ev_per_atom": 0.04, "refractive_index": 4.023, "tauc_gap_ev": 0.852, "bulk_modulus_gpa": 14.984, "shear_modulus_gpa": 7.189, "hse06_gap_between_levels_at_gamma_ev": 0.343, "failures": ["It gave no response to a field. Its gap in r²SCAN is under 0.25 eV, which is too narrow for a finite field."], "structure_from_the_learned_potential": {"cubic_cell_side_angstrom": 15.258, "positions_angstrom": {"Sb": [[10.338, 0.362, 4.936], [4.742, 5.598, 12.474], [5.892, 1.74, 10.872], [1.201, 14.573, 14.634], [9.483, 6.298, 2.351], [13.645, 0.556, 11.894], [2.924, 4.654, 7.935], [14.356, 8.736, 2.453], [7.939, 3.72, 7.151], [5.902, 12.413, 13.983]], "Si": [[2.434, 12.168, 7.445], [6.841, 8.177, 0.0], [5.982, 6.18, 0.955], [10.732, 9.87, 8.234], [0.967, 3.82, 5.254], [12.181, 7.517, 5.988], [10.824, 7.035, 10.638], [4.656, 0.461, 14.26], [6.529, 15.253, 5.241], [11.638, 4.509, 13.533], [0.167, 6.829, 14.879], [12.873, 9.426, 9.051], [12.306, 13.074, 9.54], [1.9, 10.153, 6.291], [4.63, 12.589, 6.687]], "Te": [[8.536, 14.382, 11.162], [12.67, 8.598, 11.395], [8.346, 12.545, 2.963], [13.0, 13.257, 2.818], [7.889, 4.573, 0.788], [14.024, 7.636, 7.709], [10.076, 14.532, 2.019], [6.462, 2.144, 13.66], [1.108, 8.437, 13.124], [13.733, 4.669, 12.115], [0.91, 14.082, 6.826], [3.424, 3.018, 10.679], [11.428, 4.992, 9.21], [1.752, 14.72, 2.177], [10.794, 9.619, 5.713], [10.05, 0.758, 7.961], [9.826, 6.108, 12.762], [5.661, 10.618, 5.421], [7.182, 11.673, 11.221], [14.841, 10.077, 5.268], [5.181, 6.47, 3.318], [14.166, 3.571, 6.729], [10.934, 2.367, 1.626], [6.786, 1.497, 3.253], [13.029, 6.558, 3.878], [5.785, 10.169, 1.156], [2.848, 2.383, 6.235], [9.346, 10.552, 12.507], [8.349, 14.673, 13.875], [9.05, 8.427, 9.462], [10.69, 2.175, 13.714], [2.323, 6.517, 11.392], [0.187, 10.698, 0.063], [13.052, 7.666, 15.136], [5.865, 5.623, 6.904], [0.288, 4.292, 9.011], [4.361, 9.851, 9.292], [2.57, 1.773, 14.562], [3.368, 9.268, 15.206], [1.913, 6.102, 5.506], [14.779, 0.889, 3.402], [0.855, 14.579, 11.177], [7.727, 3.977, 10.435], [6.69, 1.2, 7.516], [4.479, 14.286, 12.191], [1.291, 6.886, 1.87], [10.507, 5.747, 6.731], [0.523, 12.338, 3.548], [9.909, 1.878, 10.949], [11.805, 10.715, 2.245], [0.226, 4.415, 14.23], [8.16, 13.292, 5.612], [14.16, 11.552, 8.785], [12.783, 11.419, 14.956], [12.261, 13.362, 12.054], [13.965, 0.588, 14.724], [5.174, 14.258, 0.957], [9.419, 12.167, 14.778], [6.06, 6.243, 9.587], [6.348, 8.065, 12.785], [9.326, 8.474, 0.521], [4.244, 14.371, 4.913], [12.144, 4.99, 0.716], [2.452, 8.318, 7.982], [10.094, 12.261, 8.63], [1.785, 0.641, 8.83], [0.457, 3.457, 2.809], [12.212, 2.442, 4.125], [6.13, 13.363, 8.481], [12.78, 0.085, 8.456], [2.531, 11.797, 9.951], [3.302, 11.463, 13.483], [3.25, 10.112, 4.167], [3.909, 5.223, 15.177], [7.606, 7.474, 4.183], [8.582, 3.28, 4.425], [12.512, 13.82, 5.532]]}}, "structure_relaxed_by_dft": {"cubic_cell_side_angstrom": 15.461, "positions_angstrom": {"Sb": [[10.882, 0.302, 5.0], [4.778, 5.664, 12.73], [5.769, 1.648, 11.115], [1.141, 14.769, 14.745], [9.574, 6.37, 2.393], [13.752, 0.553, 12.027], [2.597, 4.605, 8.787], [14.464, 8.73, 2.801], [8.259, 3.633, 7.343], [5.744, 12.584, 13.984]], "Si": [[2.711, 12.425, 7.285], [6.86, 8.287, 15.35], [6.062, 6.335, 0.947], [10.948, 9.859, 8.378], [1.569, 3.567, 5.644], [12.613, 7.335, 6.314], [10.819, 7.216, 10.935], [4.631, 0.506, 14.549], [6.479, 0.433, 5.186], [11.79, 4.735, 13.77], [0.164, 7.013, 15.186], [13.052, 9.503, 9.374], [12.466, 13.113, 9.739], [1.995, 10.261, 6.608], [4.655, 12.978, 6.089]], "Te": [[8.384, 14.689, 11.171], [12.577, 8.833, 11.739], [8.343, 14.547, 1.769], [13.64, 13.073, 3.114], [7.938, 4.667, 0.888], [14.337, 7.672, 8.165], [11.073, 14.998, 1.669], [6.428, 2.214, 13.861], [0.899, 8.623, 13.32], [13.963, 4.971, 12.425], [0.995, 14.251, 7.095], [3.196, 2.839, 11.202], [11.621, 5.129, 9.746], [1.519, 14.509, 2.126], [11.199, 9.394, 5.892], [10.357, 0.575, 7.884], [9.872, 6.267, 13.078], [5.417, 11.369, 4.296], [7.142, 12.078, 11.142], [15.088, 10.101, 5.667], [5.217, 6.688, 3.293], [14.878, 2.545, 6.597], [11.069, 2.336, 1.718], [6.496, 2.349, 3.6], [13.456, 6.393, 4.168], [5.75, 10.313, 0.907], [3.431, 2.499, 7.088], [9.326, 10.897, 12.381], [8.286, 14.938, 13.956], [9.136, 8.423, 9.465], [10.778, 2.39, 13.838], [2.392, 6.748, 11.695], [14.935, 10.657, 15.261], [13.247, 7.917, 0.146], [6.106, 5.394, 6.741], [15.265, 3.785, 9.039], [4.642, 9.847, 9.161], [2.523, 1.763, 14.956], [3.275, 9.531, 15.267], [1.949, 5.967, 6.076], [15.228, 1.024, 3.142], [0.578, 14.461, 11.367], [7.653, 4.008, 10.579], [7.061, 1.073, 7.618], [4.326, 14.649, 12.406], [1.315, 7.242, 1.958], [11.166, 5.406, 7.05], [0.77, 11.89, 3.717], [9.815, 2.188, 11.169], [11.742, 11.117, 2.336], [0.202, 4.59, 14.568], [7.917, 13.814, 4.758], [14.44, 11.582, 9.309], [12.297, 11.725, 15.103], [12.133, 13.651, 12.193], [14.164, 0.712, 14.832], [5.031, 14.255, 0.884], [9.073, 12.294, 14.812], [5.525, 6.178, 9.26], [6.479, 8.046, 12.882], [9.246, 8.639, 0.721], [4.083, 15.21, 4.986], [12.309, 5.219, 0.77], [2.201, 8.705, 8.591], [10.344, 12.285, 8.612], [1.941, 0.375, 9.284], [1.53, 3.15, 3.17], [12.483, 2.688, 4.197], [6.735, 13.152, 7.478], [13.045, 15.335, 8.599], [3.51, 12.342, 9.676], [3.226, 11.45, 13.258], [3.148, 9.739, 4.4], [3.944, 5.401, 15.434], [7.627, 7.357, 4.407], [8.971, 3.178, 4.541], [13.043, 13.993, 5.754]]}}, "run_times": ["melt and quench on a learned NEP in LAMMPS, and an anneal on PET-MAD-S 1.6, 6 runs (97 to 102 atoms): 750 to 1,204 s each on 4 vCPUs (AMD EPYC, Intel Xeon).", "r²SCAN+rVV10 relaxation in VASP, 6 runs (97 to 102 atoms): 770 to 3,952 s each on 16 vCPUs (AMD EPYC, Intel Xeon).", "r²SCAN response to a field in VASP, 2 runs (97 to 98 atoms): 4,866 to 8,885 s each on 16 vCPUs (AMD EPYC).", "r²SCAN+rVV10 force constants in VASP, 2 runs (97 to 98 atoms): 674 to 853 s each on 16 vCPUs (AMD EPYC).", "r²SCAN+rVV10 elastic constants in VASP, 6 runs (97 to 102 atoms): 988 to 1,334 s each on 16 vCPUs (AMD EPYC, Intel Xeon).", "HSE06 levels in VASP, 4 runs (97 to 102 atoms): 152 to 244 s each on 16 vCPUs (AMD EPYC, Intel Xeon).", "r²SCAN optical spectrum in VASP, 4 runs (97 to 102 atoms): 471 to 1,126 s each on 16 vCPUs (AMD EPYC, Intel Xeon).", "r²SCAN response to a field in VASP, with no result, 2 runs: 110 to 133 s each on 16 vCPUs (AMD EPYC)."]}